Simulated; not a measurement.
{"series": "dissociative adsorption, as the reaction changes (crystal: Si; face: (001)-2×1; cover of the other sites: none; strain: strained by −3.0% in its plane; at whichever two nearby dimer atoms give the lowest path (bare Si and bare Si))", "what_changes": "the reaction", "about": "These values are gathered from the members' own records, and the series may have further members that aren't given here. A pair of members is compared in the methods that have both. The methods disagree on it if two put it in opposite orders, each by more than any stated margin, and it's otherwise too close to tell if one is within that margin. Signs are counted likewise. A percentage is null where the mean size is within the margin. Agreement between methods doesn't show that they're right.", "quantities": [{"quantity": "the barrier from the lowest earlier minimum on the surface to the saddle, in eV", "methods_and_checks": ["Plane-wave PAW DFT on slabs in the DFT code, with no zero-point terms. A learned potential proposed the structures, r²SCAN+rVV10 converged them, and any other method is a single point on those. This sort of step missed our check against measurements. Against 3 measured activation energies of hydrides' and HCl's sticking on Si(001) and Ge(001), with zero-point terms added and the lowest of our mechanisms for each, r²SCAN+rVV10 was off by 0.33 eV on average (98% of their mean size), and too low in each. On the same structures the error was 0.26 eV (77%) in HSE06-D3(BJ), 0.21 eV (62%) in rev-vdW-DF2, 0.19 eV (57%) in RPBE. An apparent activation energy of sticking is only a rough measure of the saddle's energy from the gas. RPBE has no dispersion term, so can put a state that dispersion binds, as it does a large adsorbed molecule, far too high. The methods' agreement is therefore also counted without it."], "members": [{"member": "Ge₂H₆(g) → GeH₃* + GeH₃*", "note": "Its own record lists a doubt.", "r²SCAN+rVV10": 0.69, "HSE06-D3(BJ)": 0.62, "rev-vdW-DF2": 0.67, "RPBE": 0.85}, {"member": "SiHCl₃(g) → SiHCl₂* + Cl*", "r²SCAN+rVV10": 0.19, "HSE06-D3(BJ)": 0.15, "rev-vdW-DF2": 0.21, "RPBE": 0.29}, {"member": "SiH₂Cl₂(g) → SiH₂Cl* + Cl*", "r²SCAN+rVV10": 0.11, "HSE06-D3(BJ)": 0.12, "rev-vdW-DF2": 0.14, "RPBE": 0.15}, {"member": "Si₂H₆(g) → SiH₃* + SiH₃*", "note": "Its own record lists a doubt.", "r²SCAN+rVV10": 0.54, "HSE06-D3(BJ)": 0.45, "rev-vdW-DF2": 0.54, "RPBE": 0.69}], "agreement": {"margin": 0.03, "all methods but RPBE": {"on_each_member's_sign": {"agree": 4, "disagree": 0}, "on_each_pair's_order": {"agree": 5, "disagree": 0, "too_close_to_tell": 1}}, "all methods": {"on_each_member's_sign": {"agree": 4, "disagree": 0}, "on_each_pair's_order": {"agree": 5, "disagree": 0, "too_close_to_tell": 1}}, "HSE06-D3(BJ) against r²SCAN+rVV10": {"on_each_member's_sign": {"agree": 4, "disagree": 0}, "on_each_pair's_order": {"agree": 5, "disagree": 0, "too_close_to_tell": 1}, "mean_difference": -0.0475, "mean_absolute_difference_as_percent_of_the_mean_size": 13.7, "mean_absolute_difference_in_changes_between_members_as_percent_of_their_mean_size": 15.8}, "rev-vdW-DF2 against r²SCAN+rVV10": {"on_each_member's_sign": {"agree": 4, "disagree": 0}, "on_each_pair's_order": {"agree": 6, "disagree": 0}, "mean_difference": 0.0075, "mean_absolute_difference_as_percent_of_the_mean_size": 4.6, "mean_absolute_difference_in_changes_between_members_as_percent_of_their_mean_size": 8.1}, "RPBE against r²SCAN+rVV10": {"on_each_member's_sign": {"agree": 4, "disagree": 0}, "on_each_pair's_order": {"agree": 6, "disagree": 0}, "mean_difference": 0.112, "mean_absolute_difference_as_percent_of_the_mean_size": 29.4, "mean_absolute_difference_in_changes_between_members_as_percent_of_their_mean_size": 19.6}}}, {"quantity": "the largest rise on the whole way from the reactants to the products, any desorption included, in eV", "methods_and_checks": ["Plane-wave PAW DFT on slabs in the DFT code, with no zero-point terms. A learned potential proposed the structures, r²SCAN+rVV10 converged them, and any other method is a single point on those. This sort of step missed our check against measurements. Against 3 measured activation energies of hydrides' and HCl's sticking on Si(001) and Ge(001), with zero-point terms added and the lowest of our mechanisms for each, r²SCAN+rVV10 was off by 0.33 eV on average (98% of their mean size), and too low in each. On the same structures the error was 0.26 eV (77%) in HSE06-D3(BJ), 0.21 eV (62%) in rev-vdW-DF2, 0.19 eV (57%) in RPBE. An apparent activation energy of sticking is only a rough measure of the saddle's energy from the gas. RPBE has no dispersion term, so can put a state that dispersion binds, as it does a large adsorbed molecule, far too high. The methods' agreement is therefore also counted without it."], "members": [{"member": "Ge₂H₆(g) → GeH₃* + GeH₃*", "note": "Its own record lists a doubt.", "r²SCAN+rVV10": 0.69, "HSE06-D3(BJ)": 0.62, "rev-vdW-DF2": 0.67, "RPBE": 0.89}, {"member": "SiHCl₃(g) → SiHCl₂* + Cl*", "r²SCAN+rVV10": 0.19, "HSE06-D3(BJ)": 0.15, "rev-vdW-DF2": 0.21, "RPBE": 0.46}, {"member": "SiH₂Cl₂(g) → SiH₂Cl* + Cl*", "r²SCAN+rVV10": 0.11, "HSE06-D3(BJ)": 0.12, "rev-vdW-DF2": 0.14, "RPBE": 0.26}, {"member": "Si₂H₆(g) → SiH₃* + SiH₃*", "note": "Its own record lists a doubt.", "r²SCAN+rVV10": 0.54, "HSE06-D3(BJ)": 0.45, "rev-vdW-DF2": 0.54, "RPBE": 0.81}], "agreement": {"margin": 0.03, "all methods but RPBE": {"on_each_member's_sign": {"agree": 4, "disagree": 0}, "on_each_pair's_order": {"agree": 5, "disagree": 0, "too_close_to_tell": 1}}, "all methods": {"on_each_member's_sign": {"agree": 4, "disagree": 0}, "on_each_pair's_order": {"agree": 5, "disagree": 0, "too_close_to_tell": 1}}, "HSE06-D3(BJ) against r²SCAN+rVV10": {"on_each_member's_sign": {"agree": 4, "disagree": 0}, "on_each_pair's_order": {"agree": 5, "disagree": 0, "too_close_to_tell": 1}, "mean_difference": -0.0475, "mean_absolute_difference_as_percent_of_the_mean_size": 13.7, "mean_absolute_difference_in_changes_between_members_as_percent_of_their_mean_size": 15.8}, "rev-vdW-DF2 against r²SCAN+rVV10": {"on_each_member's_sign": {"agree": 4, "disagree": 0}, "on_each_pair's_order": {"agree": 6, "disagree": 0}, "mean_difference": 0.0075, "mean_absolute_difference_as_percent_of_the_mean_size": 4.6, "mean_absolute_difference_in_changes_between_members_as_percent_of_their_mean_size": 8.1}, "RPBE against r²SCAN+rVV10": {"on_each_member's_sign": {"agree": 4, "disagree": 0}, "on_each_pair's_order": {"agree": 6, "disagree": 0}, "mean_difference": 0.223, "mean_absolute_difference_as_percent_of_the_mean_size": 58.2, "mean_absolute_difference_in_changes_between_members_as_percent_of_their_mean_size": 20.6}}}, {"quantity": "the saddle's energy from the gas, in eV", "methods_and_checks": ["Plane-wave PAW DFT on slabs in the DFT code, with no zero-point terms. A learned potential proposed the structures, r²SCAN+rVV10 converged them, and any other method is a single point on those. This sort of step missed our check against measurements. Against 3 measured activation energies of hydrides' and HCl's sticking on Si(001) and Ge(001), with zero-point terms added and the lowest of our mechanisms for each, r²SCAN+rVV10 was off by 0.33 eV on average (98% of their mean size), and too low in each. On the same structures the error was 0.26 eV (77%) in HSE06-D3(BJ), 0.21 eV (62%) in rev-vdW-DF2, 0.19 eV (57%) in RPBE. An apparent activation energy of sticking is only a rough measure of the saddle's energy from the gas. RPBE has no dispersion term, so can put a state that dispersion binds, as it does a large adsorbed molecule, far too high. The methods' agreement is therefore also counted without it."], "members": [{"member": "Ge₂H₆(g) → GeH₃* + GeH₃*", "note": "Its own record lists a doubt.", "r²SCAN+rVV10": -0.01, "HSE06-D3(BJ)": -0.3, "rev-vdW-DF2": 0.0, "RPBE": 0.89}, {"member": "SiHCl₃(g) → SiHCl₂* + Cl*", "r²SCAN+rVV10": -0.23, "HSE06-D3(BJ)": -0.43, "rev-vdW-DF2": -0.2, "RPBE": 0.46}, {"member": "SiH₂Cl₂(g) → SiH₂Cl* + Cl*", "r²SCAN+rVV10": -0.35, "HSE06-D3(BJ)": -0.49, "rev-vdW-DF2": -0.29, "RPBE": 0.26}, {"member": "Si₂H₆(g) → SiH₃* + SiH₃*", "note": "Its own record lists a doubt.", "r²SCAN+rVV10": -0.08, "HSE06-D3(BJ)": -0.38, "rev-vdW-DF2": -0.06, "RPBE": 0.81}], "agreement": {"margin": 0.03, "all methods but RPBE": {"on_each_member's_sign": {"agree": 3, "disagree": 0, "too_close_to_tell": 1}, "on_each_pair's_order": {"agree": 6, "disagree": 0}}, "all methods": {"on_each_member's_sign": {"agree": 0, "disagree": 4}, "on_each_pair's_order": {"agree": 6, "disagree": 0}}, "HSE06-D3(BJ) against r²SCAN+rVV10": {"on_each_member's_sign": {"agree": 3, "disagree": 0, "too_close_to_tell": 1}, "on_each_pair's_order": {"agree": 6, "disagree": 0}, "mean_difference": -0.232, "mean_absolute_difference_as_percent_of_the_mean_size": 138.8, "mean_absolute_difference_in_changes_between_members_as_percent_of_their_mean_size": 48.7}, "rev-vdW-DF2 against r²SCAN+rVV10": {"on_each_member's_sign": {"agree": 3, "disagree": 0, "too_close_to_tell": 1}, "on_each_pair's_order": {"agree": 6, "disagree": 0}, "mean_difference": 0.03, "mean_absolute_difference_as_percent_of_the_mean_size": 17.9, "mean_absolute_difference_in_changes_between_members_as_percent_of_their_mean_size": 13.7}, "RPBE against r²SCAN+rVV10": {"on_each_member's_sign": {"agree": 0, "disagree": 3, "too_close_to_tell": 1}, "on_each_pair's_order": {"agree": 6, "disagree": 0}, "mean_difference": 0.772, "mean_absolute_difference_as_percent_of_the_mean_size": 461.2, "mean_absolute_difference_in_changes_between_members_as_percent_of_their_mean_size": 91.5}}}, {"quantity": "the adsorption energy, in eV", "methods_and_checks": ["Plane-wave PAW DFT on slabs in the DFT code, with no zero-point terms. A learned potential proposed the structures, r²SCAN+rVV10 converged them, and any other method is a single point on those. This sort of step missed our check against measurements. Against 3 measured activation energies of hydrides' and HCl's sticking on Si(001) and Ge(001), with zero-point terms added and the lowest of our mechanisms for each, r²SCAN+rVV10 was off by 0.33 eV on average (98% of their mean size), and too low in each. On the same structures the error was 0.26 eV (77%) in HSE06-D3(BJ), 0.21 eV (62%) in rev-vdW-DF2, 0.19 eV (57%) in RPBE. An apparent activation energy of sticking is only a rough measure of the saddle's energy from the gas. RPBE has no dispersion term, so can put a state that dispersion binds, as it does a large adsorbed molecule, far too high. The methods' agreement is therefore also counted without it."], "members": [{"member": "Ge₂H₆(g) → GeH₃* + GeH₃*", "note": "Its own record lists a doubt.", "r²SCAN+rVV10": -0.7, "HSE06-D3(BJ)": -0.92, "rev-vdW-DF2": -0.67, "RPBE": 0.04}, {"member": "SiHCl₃(g) → SiHCl₂* + Cl*", "r²SCAN+rVV10": -0.41, "HSE06-D3(BJ)": -0.58, "rev-vdW-DF2": -0.41, "RPBE": 0.17}, {"member": "SiH₂Cl₂(g) → SiH₂Cl* + Cl*", "r²SCAN+rVV10": -0.46, "HSE06-D3(BJ)": -0.62, "rev-vdW-DF2": -0.43, "RPBE": 0.11}, {"member": "Si₂H₆(g) → SiH₃* + SiH₃*", "note": "Its own record lists a doubt.", "r²SCAN+rVV10": -0.62, "HSE06-D3(BJ)": -0.83, "rev-vdW-DF2": -0.6, "RPBE": 0.11}], "agreement": {"margin": 0.03, "all methods but RPBE": {"on_each_member's_sign": {"agree": 4, "disagree": 0}, "on_each_pair's_order": {"agree": 5, "disagree": 0, "too_close_to_tell": 1}}, "all methods": {"on_each_member's_sign": {"agree": 0, "disagree": 4}, "on_each_pair's_order": {"agree": 4, "disagree": 0, "too_close_to_tell": 2}}, "HSE06-D3(BJ) against r²SCAN+rVV10": {"on_each_member's_sign": {"agree": 4, "disagree": 0}, "on_each_pair's_order": {"agree": 6, "disagree": 0}, "mean_difference": -0.19, "mean_absolute_difference_as_percent_of_the_mean_size": 34.7, "mean_absolute_difference_in_changes_between_members_as_percent_of_their_mean_size": 21.4}, "rev-vdW-DF2 against r²SCAN+rVV10": {"on_each_member's_sign": {"agree": 4, "disagree": 0}, "on_each_pair's_order": {"agree": 5, "disagree": 0, "too_close_to_tell": 1}, "mean_difference": 0.02, "mean_absolute_difference_as_percent_of_the_mean_size": 3.7, "mean_absolute_difference_in_changes_between_members_as_percent_of_their_mean_size": 9.7}, "RPBE against r²SCAN+rVV10": {"on_each_member's_sign": {"agree": 0, "disagree": 4}, "on_each_pair's_order": {"agree": 5, "disagree": 0, "too_close_to_tell": 1}, "mean_difference": 0.655, "mean_absolute_difference_as_percent_of_the_mean_size": 119.6, "mean_absolute_difference_in_changes_between_members_as_percent_of_their_mean_size": 64.1}}}, {"quantity": "the reaction energy, in eV", "methods_and_checks": ["Plane-wave PAW DFT on slabs in the DFT code, with no zero-point terms. A learned potential proposed the structures, r²SCAN+rVV10 converged them, and any other method is a single point on those. This sort of step missed our check against measurements. Against 3 measured activation energies of hydrides' and HCl's sticking on Si(001) and Ge(001), with zero-point terms added and the lowest of our mechanisms for each, r²SCAN+rVV10 was off by 0.33 eV on average (98% of their mean size), and too low in each. On the same structures the error was 0.26 eV (77%) in HSE06-D3(BJ), 0.21 eV (62%) in rev-vdW-DF2, 0.19 eV (57%) in RPBE. An apparent activation energy of sticking is only a rough measure of the saddle's energy from the gas. RPBE has no dispersion term, so can put a state that dispersion binds, as it does a large adsorbed molecule, far too high. The methods' agreement is therefore also counted without it."], "members": [{"member": "Ge₂H₆(g) → GeH₃* + GeH₃*", "note": "Its own record lists a doubt.", "r²SCAN+rVV10": -2.51, "HSE06-D3(BJ)": -2.72, "rev-vdW-DF2": -2.29, "RPBE": -1.64}, {"member": "SiHCl₃(g) → SiHCl₂* + Cl*", "r²SCAN+rVV10": -2.4, "HSE06-D3(BJ)": -2.64, "rev-vdW-DF2": -2.25, "RPBE": -1.41}, {"member": "SiH₂Cl₂(g) → SiH₂Cl* + Cl*", "r²SCAN+rVV10": -2.28, "HSE06-D3(BJ)": -2.48, "rev-vdW-DF2": -2.13, "RPBE": -1.43}, {"member": "Si₂H₆(g) → SiH₃* + SiH₃*", "note": "Its own record lists a doubt.", "r²SCAN+rVV10": -2.51, "HSE06-D3(BJ)": -2.71, "rev-vdW-DF2": -2.31, "RPBE": -1.67}], "agreement": {"margin": 0.03, "all methods but RPBE": {"on_each_member's_sign": {"agree": 4, "disagree": 0}, "on_each_pair's_order": {"agree": 5, "disagree": 0, "too_close_to_tell": 1}}, "all methods": {"on_each_member's_sign": {"agree": 4, "disagree": 0}, "on_each_pair's_order": {"agree": 4, "disagree": 0, "too_close_to_tell": 2}}, "HSE06-D3(BJ) against r²SCAN+rVV10": {"on_each_member's_sign": {"agree": 4, "disagree": 0}, "on_each_pair's_order": {"agree": 5, "disagree": 0, "too_close_to_tell": 1}, "mean_difference": -0.213, "mean_absolute_difference_as_percent_of_the_mean_size": 8.8, "mean_absolute_difference_in_changes_between_members_as_percent_of_their_mean_size": 16.3}, "rev-vdW-DF2 against r²SCAN+rVV10": {"on_each_member's_sign": {"agree": 4, "disagree": 0}, "on_each_pair's_order": {"agree": 5, "disagree": 0, "too_close_to_tell": 1}, "mean_difference": 0.18, "mean_absolute_difference_as_percent_of_the_mean_size": 7.4, "mean_absolute_difference_in_changes_between_members_as_percent_of_their_mean_size": 32.5}, "RPBE against r²SCAN+rVV10": {"on_each_member's_sign": {"agree": 4, "disagree": 0}, "on_each_pair's_order": {"agree": 4, "disagree": 0, "too_close_to_tell": 2}, "mean_difference": 0.887, "mean_absolute_difference_as_percent_of_the_mean_size": 36.6, "mean_absolute_difference_in_changes_between_members_as_percent_of_their_mean_size": 58.8}}}]}